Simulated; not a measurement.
{"formula": "Cu2CoSn3S8", "space_group": "R-3m", "property": "dielectric response", "method": {"name": "PBEsol+U (U = 3.32 eV on Co) perturbation theory, at 0 K", "program": "dft", "known_error": "In our tests of PBEsol on magnetic insulators, nearly all with a U, the electronic permittivity was typically 17% above the measured one (17 crystals, whose mean errors ran from 5 to 40%), and the static one typically 15% off, mostly too high, and at worst by about 43% (19, many measured at room temperature)."}, "notes": ["HSE06, or a U, can also open a gap in a crystal that is really a metal, and an insulator's response then doesn't apply to it.", "The remaining notes are on the crystal's structure and ground state.", "r²SCAN can give a metal moments that are too large, or that the real one lacks, and can choose the wrong order."], "caution": "Some of these results are doubtful; see the notes after them.", "structure": {"cell": {"a": 7.297, "c": 17.676}, "sites": [["Cu", "6c", 0, 0, 0.3844], ["Co", "3a", 0, 0, 0], ["Sn", "9d", 0.5, 0, 0.5], ["S", "6c", 0, 0, 0.2519], ["S", "18h", 0.1548, 0.8452, 0.0791]], "relaxed_in": "r²SCAN", "starting_structure": "a calculated one from the Materials Project"}, "values": {"static_permittivity": null, "electronic_permittivity": null, "ionic_permittivity": null, "refractive_index": null, "principal_refractive_indices": null, "birefringence": null, "reflectance_below_the_gap": null, "electronic_polarisability_Å3_per_formula_unit": null, "static_permittivity_tensor": null, "electronic_permittivity_tensor": null, "born_charges_e": null, "infrared_active_frequencies_cm-1": null, "permittivity_that_each_adds": null, "other_optical_frequencies_cm-1": null, "highest_polar_longitudinal_frequency_cm-1": null}, "ground_state": {"method": "r²SCAN", "program": "dft", "energy_above_hull_meV_per_atom": 2, "magnetic_order": "ferromagnetic"}, "notes_on_the_results": {"notes": ["No permittivity is given. In r²SCAN the gap is under 0.3 eV, so the crystal was relaxed again in PBEsol+U, with a U of 3.32 eV on Co. These results are for that crystal, and the structure that is given is the one from which it began. The new cell is 2.1% smaller. In PBEsol+U the crystal has no gap, so it screens a steady field completely.", "The crystal has no gap in r²SCAN, and a separate run found one of 0.77 eV in HSE06. That gap is from a start with the d or f orbitals filled another way, which ends 15 meV per atom below the usual start, with no atom moved. That gap is without spin–orbit coupling, which could narrow or close it. A run from such a start needn't keep the magnetic order.", "The remaining notes are on the crystal's structure and ground state.", "The Co ions lie on a symmetry axis and, by a rough count from the net moment, may have their d level partly filled. Uniform strains that split it led to no clearly lower state, but no run started from a Jahn–Teller distortion that alternates from ion to ion. So r²SCAN could have missed a gap that needs such a distortion, or an order of the orbitals or charges.", "The ground state's bands, in r²SCAN, touch or overlap only slightly, and that functional can close a real gap."]}, "run_times": {"this_property": ["r²SCAN+U single point, 11 runs (14 atoms, spin-polarised): from 6 s (3×3×3 k-mesh, light settings) to 62 s (50 k-points) on 4 vCPUs, summing to 6.5 min.", "r²SCAN+U single point (14 atoms, 7×7×7 k-mesh, spin-polarised): 26 s on 16 vCPUs (Intel Xeon).", "r²SCAN+U search for the lowest filling of the orbitals, 2 runs (14 atoms, 2×2×2 k-mesh, spin-polarised, light settings): 16 s to 2.3 min each on 4 vCPUs (Intel Xeon).", "r²SCAN+U relaxation (14 atoms, 5×5×5 k-mesh, spin-polarised, 6 steps): 25 s on 16 vCPUs (Intel Xeon).", "PBEsol+U single point, 12 runs (14 atoms, spin-polarised): from 4 s (3×3×3 k-mesh, light settings) to 27 s (50 k-points) on 4 vCPUs, summing to 3.6 min.", "PBEsol+U single point (14 atoms, 7×7×7 k-mesh, spin-polarised): 20 s on 16 vCPUs (Intel Xeon).", "PBEsol+U search for the lowest filling of the orbitals, 2 runs (14 atoms, 2×2×2 k-mesh, spin-polarised, light settings): 7 to 9 s each on 4 vCPUs.", "PBEsol+U relaxation (14 atoms, 5×5×5 k-mesh, spin-polarised, 6 steps): 10 s on 16 vCPUs (AMD EPYC).", "PBEsol+U single point with band energies, 5 runs (14 atoms, 7×7×7 k-mesh, spin-polarised): from 8 s (bands at 15 k-points) to 42 s (bands at 101 k-points) on 16 vCPUs, summing to 1.9 min.", "Together these used 1.7 vCPU-hours."]}}